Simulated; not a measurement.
{"formula": "C18H15Cl6NO5", "space_group": "P1", "property": "effective masses", "method": {"name": "r²SCAN+rVV10 without spin–orbit coupling or phonons, as the bare bands' conductivity masses, averaged over each edge's carriers at 300 K", "program": "The DFT code and BoltzTraP2 26.3.1"}, "notes": ["A carrier's mass is the harmonic mean over directions.", "The distance to the next band is the least at one k-point, among the states within 0.1 eV of the edge.", "A density-of-states mass gives the effective density of states at 300 K, and can lie under the conductivity mass where a band isn't parabolic.", "Values are capped at 50 mₑ. A heavier mass is only rough, and the interpolation's noise can make it far too light.", "Coordinates of k are in the reciprocal axes of the conventional cell.", "The remaining notes are on the crystal's structure and ground state.", "In a crystal of molecules, the gap in r²SCAN+rVV10 was typically 35 to 45% narrower than by G₀W₀ in our tests."], "structure": {"cell": {"a": 7.177, "b": 7.045, "c": 10.805, "alpha": 99.06, "beta": 104.46, "gamma": 100.96}, "sites": [["C", "1a", 0, 0, 0], ["C", "1a", -0.0185, 0.4818, 0.5849], ["C", "1a", 0.0092, 0.4897, 0.7168], ["C", "1a", 0.0354, 0.9956, 0.8668], ["C", "1a", 0.0389, 0.0082, 0.2683], ["C", "1a", 0.0664, 0.0181, 0.4015], ["C", "1a", 0.1421, 0.5455, 0.5392], ["C", "1a", 0.1994, 0.0719, 0.2221], ["C", "1a", 0.1969, 0.5631, 0.8093], ["C", "1a", 0.2544, 0.0897, 0.4901], ["C", "1a", 0.3293, 0.6195, 0.6286], ["C", "1a", 0.3562, 0.6297, 0.7614], ["C", "1a", 0.3884, 0.1423, 0.3122], ["C", "1a", 0.3805, 0.6374, 0.1729], ["C", "1a", 0.4156, 0.1501, 0.4441], ["C", "1a", 0.408, 0.6362, 0.037], ["C", "1a", 0.5419, 0.4978, 0.018], ["C", "1a", 0.8693, 0.1423, 0.0161], ["H", "1a", 0.1018, 0.1443, 0.8595], ["H", "1a", 0.1372, 0.9023, 0.8555], ["H", "1a", 0.11, 0.4871, 0.9641], ["H", "1a", 0.2815, 0.7319, 0.1896], ["H", "1a", 0.3147, 0.4881, 0.1796], ["H", "1a", 0.4842, 0.7849, 0.0338], ["H", "1a", 0.504, 0.6909, 0.8273], ["H", "1a", 0.5218, 0.6934, 0.2485], ["H", "1a", 0.562, 0.203, 0.5128], ["H", "1a", 0.6015, 0.1674, 0.9611], ["H", "1a", 0.8096, 0.4768, 0.0752], ["H", "1a", 0.8354, 0.4266, 0.5161], ["H", "1a", 0.8965, 0.936, 0.789], ["H", "1a", 0.8909, 0.948, 0.2026], ["H", "1a", 0.9267, 0.8526, 0.0072], ["O", "1a", 0.1886, 0.0687, 0.0948], ["O", "1a", 0.4789, 0.3266, 0.9553], ["O", "1a", 0.681, 0.0615, 0.9611], ["O", "1a", 0.7295, 0.5795, 0.0805], ["O", "1a", 0.9391, 0.3179, 0.0696], ["N", "1a", 0.2177, 0.5763, 0.9403], ["Cl", "1a", 0.104, 0.5289, 0.3737], ["Cl", "1a", 0.293, 0.1073, 0.6554], ["Cl", "1a", 0.5328, 0.6997, 0.5759], ["Cl", "1a", 0.5914, 0.2195, 0.2579], ["Cl", "1a", 0.8045, 0.4085, 0.7699], ["Cl", "1a", 0.864, 0.939, 0.4551]], "relaxed_in": "r²SCAN+rVV10", "starting_structure": "a measured one from the Crystallography Open Database"}, "values": {"electron_mass_mₑ": 6.0, "electron_masses_by_direction_mₑ": {"at 6° from a": 2.9, "at 25° from b": 8.9, "at 18° from the normal to the ab plane": 21}, "electron_density_of_states_mass_mₑ": 6.9, "effective_density_of_conduction_states_at_300_K_per_cm3": 4.5e+20, "conduction_bottom_at": "near k = (−0.53, 0.34, 0.17)", "distance_to_the_next_conduction_band_eV": 0.14, "hole_mass_mₑ": 27, "hole_masses_by_direction_mₑ": {"at 7° from a": 17, "at 21° from b": 32, "at 10° from the normal to the ab plane": "over 50"}, "hole_density_of_states_mass_mₑ": 16, "effective_density_of_valence_states_at_300_K_per_cm3": 1.6e+21, "valence_top_at": "zone-boundary point k = (−0.5, 0.5, 0.5)", "distance_to_the_next_valence_band_eV": 0.49}, "ground_state": {"method": "r²SCAN+rVV10", "program": "dft", "energy_above_hull_meV_per_atom": 242, "magnetic_order": "none"}, "notes_on_the_results": {"notes": ["The valence band comes within 0.02 eV of its top at a point near k = (−0.53, 0.34, 0.17) too.", "Holes, whose edge lies at the zone-boundary point k = (−0.5, 0.5, 0.5): 16.7 mₑ at 7° from a, 32.2 at 21° from b and 53 at 10° from the normal to the ab plane, with a harmonic mean of 27.4. Their band comes within 0.02 eV of that edge at a point near k = (−0.53, 0.34, 0.17), where the gap counts as direct. Their density-of-states mass, with all bands and valleys, is 15.7 mₑ. At the edge's own wavevector, the next band lies 0.57 eV lower. Among the states within 0.1 eV of the edge, that vertical distance falls to about 0.49 eV."], "on_the_method": {"known_error": "We have no test on crystals of molecules or on bands as narrow as its electrons' and holes', whose masses depend strongly on the functional, and whose real carriers often hop as small polarons."}}, "run_times": {"this_property": ["r²SCAN+rVV10 single point with band energies, 5 runs (45 atoms, 24 k-points): from 12 s (bands at 2 k-points) to 89 s (bands at 320 k-points) on 16 vCPUs (AMD EPYC), summing to 4.2 min.", "BoltzTraP2, band interpolation and Boltzmann transport (45 atoms, 4 bands, 311 irreducible k-points): 4 s on 4 vCPUs (AMD EPYC).", "Together these used 67 vCPU-minutes."]}}